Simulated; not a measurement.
{"formula": "Ge3N4", "space_group": "P6_3/m", "property": "refractive index and optical absorption", "method": {"name": "r²SCAN by independent particles, moved to HSE06's gap, without excitons, local fields, phonons or spin–orbit coupling", "program": "dft", "known_error": "In our tests on 54 crystals with direct gaps over 1.2 eV, it missed the refractive index measured below the gap by 3% on average, while Abbe numbers were about a quarter too high, and absorption near the edge was often only half the measured."}, "notes": ["The onsets share the error of HSE06's gap. In our tests on 150 semiconductors to which it gave 1 to 4 eV, HSE06 missed the measured gap by 0.3 eV on average, and was up to about 1 eV too narrow in ionic ones.", "The remaining notes are on the crystal's structure and ground state.", "The gap in r²SCAN is typically 20 to 30% too narrow, by our tests."], "values": {"refractive_index_at_long_wavelengths": 2.09, "electronic_permittivity": 4.35, "refractive_index_at_589_nm": 2.13, "refractive_index_at_589_nm_by_polarisation": {"across c": 2.12, "along c": 2.15}, "birefringence_at_long_wavelengths": 0.026, "birefringence_at_589_nm": 0.026, "abbe_number": 35, "onset_of_direct_absorption_at_1_per_μm_eV": 4.06, "onset_above_band_gap_eV": 0.36, "onset_of_direct_absorption_at_10_per_μm_eV": 5.3, "direct_absorption_at_589_nm_per_μm": 0, "efficiency_of_an_ideal_solar_cell_0.5_μm_thick_by_direct_absorption_percent": 0.0}, "measured": ["Measured on Ge3N4 (Fd-3m): refractive index 2.4 (Brillouin scattering combined with laser ultrasonics)."], "structure": {"cell": {"a": 8.043, "c": 3.08}, "sites": [["Ge", "6h", 0.1713, 0.4063, 0.25], ["N", "2c", "1/3", "2/3", 0.25], ["N", "6h", 0.3306, 0.3028, 0.25]], "relaxed_in": "r²SCAN", "starting_structure": "a calculated one from the Materials Project"}, "ground_state": {"method": "r²SCAN", "program": "dft", "energy_above_hull_meV_per_atom": 0, "magnetic_order": "none"}, "notes_on_the_results": {"notes": ["Every transition is moved up by 1.04 eV, which makes the least direct gap 3.70 eV, as in HSE06. That is also its band gap.", "The transition across r²SCAN's least direct gap, at Γ, is forbidden or nearly so: its Kane energy 2|p|²/m is under 0.01 eV. The first transition at that point whose mean Kane energy is 1 eV or more lies 0.22 eV higher.", "Direct absorption that is under 1 per μm, but can still matter in a thick piece, begins at the least direct gap of 3.70 eV.", "Some polarisation reaches 1 per μm at 3.95 eV, and at 4.57 eV all of them do, a spread of 0.62 eV. By axis, it is first reached at 4.57 eV across c and 3.95 eV along c.", "Up to 11 eV, the mean ε₂, smoothed, has peaks of 6.9 at 8.9 eV and 7.7 at 9.7 eV."]}, "run_times": {"this_property": ["HSE06 single point (14 atoms, 72 k-points): 25 s on 16 vCPUs (AMD EPYC).", "r²SCAN single point with independent-particle optics, 2 runs (14 atoms, 144 k-points): 10 s (1 k-point for the optics, 22 empty bands) and 6.9 min (40 empty bands) on 4 vCPUs (AMD EPYC).", "Together these used 35 vCPU-minutes."]}}